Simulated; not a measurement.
{"material": "Re(0001) on MgO(001) (rock salt structure)", "family": "metal films on oxides and halides", "design": {"metal": "Re(0001)", "substrate": "MgO(001)"}, "interface": "Re(0001) on MgO(001) (rock salt structure)", "metal_structure": "hcp", "model": "A clean film on a clean face, at 0 K. It is strained to a common cell with at least six of its atoms to a layer, and never to a smaller one or a multiple of that, even where the two lattices match, so it usually meets the face at many different sites. The work of adhesion is the work to part them, or twice the metal's surface energy if that is less. The contact angle follows from it by the Young–Dupré equation.", "method": "r²SCAN+rVV10 with PAW at 450 eV, in the DFT code. The learned potential PET-MAD searched for the face's reconstruction and the film's placing, and DFT relaxed the lowest that it found, with the ceramic's lower half held and the film's outer layers rigid. There is no dipole correction. Each material's crystal and surface energy, and an insulator's band edges, were calculated once beforehand, and aren't among this design's timed runs.", "check_against_measurements": {"summary": "The work of adhesion was compared with published wetting, mostly read at second hand (Harding 1970, Ogino 1973, Li 1992, Gladkikh 2015, and others). Nearly all is of liquid drops, whose works were divided by 0.78, the median ratio of the liquids' measured tensions to the calculated surface energies. On 46 pairs, changes were 0.73 J/m² off, against 0.84 for predicting none, but changes of substrate alone were no better than predicting none, and Fe, Co and Ni on silica came out about 1 J/m² too low. So the least change is supported only for a change of metal. A single contact angle, fitted to all pairs, does better, at 0.60. Pairs that reacted in the laboratory were left out, though some are allowed here, such as Ti on MgO. The angle was not scored, and the height and the barrier are unchecked. Three pairs that were found later, on Y₂O₃ and BaTiO₃, were missed by 0.4 to 0.6 J/m², and leave those figures nearly as they are. Only 16 of the listed crystals were compared, so the rest are unchecked, as are films of Sb, Bi and compounds.", "properties": {"work of adhesion": {"bar": "missed, with an error in a change of 0.73 J/m² where at most 0.45 was allowed, and 73% of signs right where 80% were needed", "least_change_taken_as_resolved": "0.8 J/m²"}}, "failed": {"a work of adhesion's change between two substrates": "an error in a change of 0.68 J/m², against a bar of 0.45 and 0.60 for predicting no change"}}, "known_limit": "The work to part is the strained film's, while the metal's surface energy is the unstrained one. The contact angle, the cap on the work of adhesion and any interface energy therefore mix the two, and may be biased where the strain changes the film's area by over 5%, as it does in this cell. The size of that bias wasn't calculated.", "work_of_adhesion_J_per_m2": 0.87, "work_to_part_J_per_m2": 0.87, "work_to_part_before_sides_relax_J_per_m2": 1.28, "work_to_part_by_PET_MAD_J_per_m2": 0.7, "given_back_as_sides_relax_J_per_m2": {"film": 0.25, "ceramic": 0.17}, "contact_angle_degrees": 137, "metal_surface_energy_J_per_m2": 3.21, "ceramic_surface_energy_mean_of_both_faces_J_per_m2": 1.26, "first_layer_above_highest_ceramic_atom_angstrom": 2.66, "first_layer_to_nearest_ceramic_atom": {"Re–O": {"least_angstrom": 1.95, "mean_angstrom": 3.25, "film_atoms": 16, "film_atoms_near_the_least": 1, "near_means_within_angstrom": 0.35}, "Re–Mg": {"least_angstrom": 3.15, "mean_angstrom": 3.25, "film_atoms": 16, "film_atoms_near_the_least": 16, "near_means_within_angstrom": 0.35}}, "in_the_top_angstrom_of_a_cell_of_the_bare_face": "1 O and 1 Mg", "area_angstrom2": 96.8, "film_principal_strains": [-0.0241, -0.0551], "angle_as_laid_between_film_shortest_in_plane_bond_and_face_shortest_repeat_degrees": 4.1, "k_mesh": [3, 3, 1], "electron_barrier_with_HSE06_edges_eV": 3.87, "ceramic_HSE06_gap_on_its_mesh_eV": 6.61, "barrier_range_over_the_middle_atoms_eV": 0.53, "barrier_definition": "The bulk's HSE06 conduction edge, lined up on the electrostatic potential at the slab's middle atoms, less the slab's r²SCAN+rVV10 Fermi level. The range is the span of those atoms' line-ups. That span is between single sites of a thin, relaxed slab, and isn't the mean's error. In 173 test designs the innermost atoms alone moved the mean by at most about 0.25 eV.", "bulk_HSE06_and_r2SCAN_edges_seconds_on_16_CPUs": 3, "structure_relaxed_by_PET_MAD": {"cell_angstrom": [[2.966, 8.899, 0.0], [-8.899, 5.933, 0.0], [0.0, 0.0, 26.916]], "elements": ["O", "O", "O", "O", "O", "O", "O", "O", "O", "O", "O", "Mg", "Mg", "Mg", "Mg", "Mg", "Mg", "Mg", "Mg", "Mg", "Mg", "Mg", "O", "O", "O", "O", "O", "O", "O", "O", "O", "O", "O", "Mg", "Mg", "Mg", "Mg", "Mg", "Mg", "Mg", "Mg", "Mg", "Mg", "Mg", "O", "O", "O", "O", "O", "O", "O", "O", "O", "O", "O", "Mg", "Mg", "Mg", "Mg", "Mg", "Mg", "Mg", "Mg", "Mg", "Mg", "Mg", "O", "O", "O", "O", "O", "O", "O", "O", "O", "O", "O", "Mg", "Mg", "Mg", "Mg", "Mg", "Mg", "Mg", "Mg", "Mg", "Mg", "Mg", "Re", "Re", "Re", "Re", "Re", "Re", "Re", "Re", "Re", "Re", "Re", "Re", "Re", "Re", "Re", "Re", "Re", "Re", "Re", "Re", "Re", "Re", "Re", "Re", "Re", "Re", "Re", "Re", "Re", "Re", "Re", "Re", "Re", "Re", "Re", "Re", "Re", "Re", "Re", "Re", "Re", "Re", "Re", "Re", "Re", "Re", "Re", "Re", "Re", "Re", "Re", "Re", "Re", "Re", "Re", "Re", "Re", "Re", "Re", "Re", "Re", "Re", "Re", "Re"], "positions_angstrom": [[-4.45, 7.416, 5.5], [-4.45, 10.383, 5.5], [-4.45, 13.349, 5.5], [-1.483, 4.45, 5.5], [-1.483, 7.416, 5.5], [-1.483, 10.383, 5.5], [-4.45, 4.45, 5.5], [-7.416, 7.416, 5.5], [1.483, 4.45, 5.5], [1.483, 7.416, 5.5], [-1.483, 1.483, 5.5], [-5.933, 5.933, 5.54], [-5.933, 8.899, 5.54], [-5.933, 11.866, 5.54], [-2.966, 2.966, 5.54], [-2.966, 5.933, 5.54], [-2.966, 8.899, 5.54], [-2.966, 11.866, 5.54], [0.0, -0.0, 5.54], [-0.0, 2.966, 5.54], [0.0, 5.933, 5.54], [0.0, 8.899, 5.54], [-5.933, 5.933, 7.622], [-5.933, 8.899, 7.622], [-5.933, 11.866, 7.622], [-2.966, 2.966, 7.622], [-2.966, 5.933, 7.622], [-2.966, 8.899, 7.622], [-2.966, 11.866, 7.622], [0.0, 0.0, 7.622], [0.0, 2.966, 7.622], [0.0, 5.933, 7.622], [0.0, 8.899, 7.622], [-4.45, 7.416, 7.622], [-4.45, 10.383, 7.622], [-4.45, 13.349, 7.622], [-1.483, 4.45, 7.622], [-1.483, 7.416, 7.622], [-1.483, 10.383, 7.622], [-4.45, 4.45, 7.622], [-7.416, 7.416, 7.622], [1.483, 4.45, 7.622], [1.483, 7.416, 7.622], [-1.483, 1.483, 7.622], [-4.442, 7.413, 9.719], [-4.445, 10.384, 9.719], [-4.449, 13.349, 9.72], [-1.483, 4.45, 9.73], [-1.474, 7.419, 9.735], [-1.471, 10.377, 9.733], [-4.44, 4.441, 9.725], [-7.421, 7.42, 9.719], [1.474, 4.459, 9.723], [1.471, 7.423, 9.731], [-1.492, 1.481, 9.734], [-5.93, 5.933, 9.727], [-5.934, 8.9, 9.726], [-5.935, 11.867, 9.728], [-2.96, 2.964, 9.731], [-2.961, 5.93, 9.73], [-2.964, 8.898, 9.73], [-2.963, 11.865, 9.729], [-0.001, 0.003, 9.73], [-0.004, 2.971, 9.731], [-0.006, 5.935, 9.732], [0.0, 8.899, 9.728], [-5.923, 5.936, 11.803], [-5.933, 8.9, 11.797], [-5.938, 11.865, 11.802], [-2.96, 2.94, 11.864], [-2.96, 5.912, 11.822], [-2.961, 8.897, 11.812], [-2.956, 11.867, 11.816], [-0.002, 0.004, 11.806], [-0.002, 2.988, 11.819], [-0.003, 5.958, 11.866], [0.001, 8.899, 11.913], [-4.447, 7.434, 11.846], [-4.455, 10.393, 11.849], [-4.448, 13.343, 11.852], [-1.482, 4.451, 11.89], [-1.482, 7.405, 11.881], [-1.471, 10.382, 11.858], [-4.434, 4.461, 11.848], [-7.416, 7.399, 11.846], [1.475, 4.438, 11.844], [1.479, 7.416, 11.855], [-1.48, 1.496, 11.878], [0.295, 14.138, 14.621], [0.117, 11.54, 14.537], [-0.044, 8.909, 14.478], [2.76, 15.176, 14.545], [-1.931, 15.555, 14.726], [-2.13, 12.967, 14.732], [-2.31, 10.389, 14.71], [0.48, 16.713, 14.682], [-4.108, 17.083, 14.729], [-4.314, 14.482, 14.705], [-4.508, 11.869, 14.692], [-1.73, 18.155, 14.703], [-6.323, 18.508, 14.632], [-6.515, 15.932, 14.701], [-6.696, 13.357, 14.734], [-3.911, 19.673, 14.744], [-0.366, 15.446, 16.899], [-0.547, 12.85, 16.858], [-0.726, 10.258, 16.812], [2.055, 16.573, 16.804], [-2.6, 16.935, 16.934], [-2.789, 14.338, 16.938], [-2.972, 11.739, 16.934], [-0.185, 18.042, 16.922], [-4.84, 18.42, 16.918], [-5.018, 15.822, 16.93], [-5.196, 13.226, 16.933], [-2.411, 19.53, 16.932], [1.853, 13.984, 16.818], [1.654, 11.39, 16.856], [-7.436, 14.721, 16.884], [-4.657, 21.02, 16.903], [0.316, 14.094, 19.191], [0.13, 11.498, 19.191], [-0.055, 8.903, 19.191], [2.726, 15.206, 19.191], [-1.909, 15.577, 19.191], [-2.095, 12.982, 19.191], [-2.28, 10.386, 19.191], [0.501, 16.69, 19.191], [-4.134, 17.06, 19.191], [-4.32, 14.465, 19.191], [-4.505, 11.869, 19.191], [-1.724, 18.173, 19.191], [-6.359, 18.544, 19.191], [-6.544, 15.948, 19.191], [-6.73, 13.352, 19.191], [-3.949, 19.656, 19.191], [-0.364, 15.454, 21.416], [-0.55, 12.858, 21.416], [-0.735, 10.262, 21.416], [2.046, 16.566, 21.416], [-2.589, 16.937, 21.416], [-2.774, 14.341, 21.416], [-2.96, 11.745, 21.416], [-0.179, 18.049, 21.416], [-4.814, 18.42, 21.416], [-4.999, 15.824, 21.416], [-5.185, 13.229, 21.416], [-2.404, 19.532, 21.416], [1.861, 13.97, 21.416], [1.675, 11.375, 21.416], [-7.41, 14.712, 21.416], [-4.629, 21.016, 21.416]]}, "structure_relaxed_by_DFT": {"cell_angstrom": [[2.966, 8.899, 0.0], [-8.899, 5.933, 0.0], [0.0, 0.0, 26.916]], "elements": ["O", "O", "O", "O", "O", "O", "O", "O", "O", "O", "O", "Mg", "Mg", "Mg", "Mg", "Mg", "Mg", "Mg", "Mg", "Mg", "Mg", "Mg", "O", "O", "O", "O", "O", "O", "O", "O", "O", "O", "O", "Mg", "Mg", "Mg", "Mg", "Mg", "Mg", "Mg", "Mg", "Mg", "Mg", "Mg", "O", "O", "O", "O", "O", "O", "O", "O", "O", "O", "O", "Mg", "Mg", "Mg", "Mg", "Mg", "Mg", "Mg", "Mg", "Mg", "Mg", "Mg", "O", "O", "O", "O", "O", "O", "O", "O", "O", "O", "O", "Mg", "Mg", "Mg", "Mg", "Mg", "Mg", "Mg", "Mg", "Mg", "Mg", "Mg", "Re", "Re", "Re", "Re", "Re", "Re", "Re", "Re", "Re", "Re", "Re", "Re", "Re", "Re", "Re", "Re", "Re", "Re", "Re", "Re", "Re", "Re", "Re", "Re", "Re", "Re", "Re", "Re", "Re", "Re", "Re", "Re", "Re", "Re", "Re", "Re", "Re", "Re", "Re", "Re", "Re", "Re", "Re", "Re", "Re", "Re", "Re", "Re", "Re", "Re", "Re", "Re", "Re", "Re", "Re", "Re", "Re", "Re", "Re", "Re", "Re", "Re", "Re", "Re"], "positions_angstrom": [[-4.45, 7.416, 5.5], [-4.45, 10.383, 5.5], [-4.45, 13.349, 5.5], [-1.483, 4.45, 5.5], [-1.483, 7.416, 5.5], [-1.483, 10.383, 5.5], [-4.45, 4.45, 5.5], [-7.416, 7.416, 5.5], [1.483, 4.45, 5.5], [1.483, 7.416, 5.5], [-1.483, 1.483, 5.5], [-5.933, 5.933, 5.54], [-5.933, 8.899, 5.54], [-5.933, 11.866, 5.54], [-2.966, 2.966, 5.54], [-2.966, 5.933, 5.54], [-2.966, 8.899, 5.54], [-2.966, 11.866, 5.54], [0.0, -0.0, 5.54], [0.0, 2.966, 5.54], [0.0, 5.933, 5.54], [0.0, 8.899, 5.54], [-5.933, 5.933, 7.622], [-5.933, 8.899, 7.622], [-5.933, 11.866, 7.622], [-2.966, 2.966, 7.622], [-2.966, 5.933, 7.622], [-2.966, 8.899, 7.622], [-2.966, 11.866, 7.622], [0.0, 0.0, 7.622], [0.0, 2.966, 7.622], [0.0, 5.933, 7.622], [0.0, 8.899, 7.622], [-4.45, 7.416, 7.622], [-4.45, 10.383, 7.622], [-4.45, 13.349, 7.622], [-1.483, 4.45, 7.622], [-1.483, 7.416, 7.622], [-1.483, 10.383, 7.622], [-4.45, 4.45, 7.622], [-7.416, 7.416, 7.622], [1.483, 4.45, 7.622], [1.483, 7.416, 7.622], [-1.483, 1.483, 7.622], [-4.442, 7.41, 9.717], [-4.441, 10.379, 9.713], [-4.46, 13.352, 9.713], [-1.485, 4.449, 9.727], [-1.46, 7.434, 9.753], [-1.456, 10.36, 9.753], [-4.448, 4.438, 9.719], [-7.426, 7.421, 9.718], [1.479, 4.46, 9.717], [1.454, 7.44, 9.753], [-1.509, 1.466, 9.757], [-5.936, 5.934, 9.718], [-5.932, 8.898, 9.718], [-5.926, 11.857, 9.715], [-2.966, 2.969, 9.732], [-2.975, 5.921, 9.717], [-2.971, 8.897, 9.725], [-2.976, 11.874, 9.714], [0.002, 0.002, 9.728], [0.007, 2.978, 9.718], [-0.002, 5.93, 9.731], [-0.0, 8.899, 9.652], [-5.937, 5.938, 11.801], [-5.933, 8.895, 11.8], [-5.924, 11.846, 11.791], [-2.964, 2.936, 11.85], [-2.977, 5.899, 11.811], [-2.946, 8.891, 11.798], [-2.979, 11.885, 11.791], [-0.024, 0.004, 11.804], [0.008, 3.0, 11.811], [-0.008, 5.964, 11.836], [-0.005, 8.904, 12.198], [-4.463, 7.43, 11.832], [-4.461, 10.383, 11.836], [-4.445, 13.348, 11.834], [-1.483, 4.452, 11.86], [-1.558, 7.34, 11.854], [-1.556, 10.455, 11.842], [-4.455, 4.469, 11.837], [-7.406, 7.404, 11.836], [1.485, 4.43, 11.837], [1.549, 7.339, 11.848], [-1.41, 1.56, 11.861], [0.352, 14.153, 14.867], [0.153, 11.503, 14.783], [0.001, 8.92, 14.147], [2.777, 15.251, 14.812], [-1.88, 15.573, 14.927], [-2.064, 12.969, 14.949], [-2.212, 10.384, 14.932], [0.571, 16.736, 14.905], [-4.082, 17.1, 14.926], [-4.3, 14.5, 14.916], [-4.453, 11.887, 14.903], [-1.659, 18.176, 14.938], [-6.318, 18.53, 14.877], [-6.548, 15.942, 14.914], [-6.71, 13.388, 14.928], [-3.898, 19.708, 14.947], [-0.329, 15.472, 17.066], [-0.512, 12.87, 17.042], [-0.686, 10.263, 17.005], [2.092, 16.603, 16.995], [-2.574, 16.946, 17.066], [-2.752, 14.352, 17.06], [-2.935, 11.75, 17.09], [-0.164, 18.062, 17.104], [-4.801, 18.443, 17.057], [-4.99, 15.846, 17.08], [-5.161, 13.243, 17.072], [-2.381, 19.547, 17.063], [1.888, 14.002, 17.022], [1.692, 11.407, 17.038], [-7.418, 14.737, 17.059], [-4.612, 21.038, 17.078], [0.35, 14.112, 19.41], [0.165, 11.516, 19.41], [-0.02, 8.92, 19.41], [2.761, 15.224, 19.41], [-1.874, 15.595, 19.41], [-2.06, 12.999, 19.41], [-2.245, 10.404, 19.41], [0.536, 16.708, 19.41], [-4.099, 17.078, 19.41], [-4.285, 14.483, 19.41], [-4.47, 11.887, 19.41], [-1.689, 18.191, 19.41], [-6.324, 18.562, 19.41], [-6.51, 15.966, 19.41], [-6.695, 13.37, 19.41], [-3.914, 19.674, 19.41], [-0.33, 15.471, 21.635], [-0.515, 12.876, 21.635], [-0.7, 10.28, 21.635], [2.081, 16.584, 21.635], [-2.554, 16.955, 21.635], [-2.74, 14.359, 21.635], [-2.925, 11.763, 21.635], [-0.144, 18.067, 21.635], [-4.779, 18.438, 21.635], [-4.965, 15.842, 21.635], [-5.15, 13.247, 21.635], [-2.369, 19.55, 21.635], [1.895, 13.988, 21.635], [1.71, 11.392, 21.635], [-7.375, 14.73, 21.635], [-4.594, 21.034, 21.635]]}, "notes_on_the_results": {"warnings": ["The ceramic's top, from which the height is taken, is at its highest O, and 0.35 Å above the bare face's. Of the atoms in its outer 1 Å, 1 of 11 O has risen by 0.35 Å. The rest have kept their heights within 0.1 Å."]}, "run_times": ["search of a film's placings with PET-MAD (152 atoms): 101 s on 16 vCPUs (AMD EPYC).", "r²SCAN+rVV10 relaxation of a slab, 5 runs (64 to 152 atoms): 88 to 1,264 s each on 16 vCPUs (AMD EPYC, Intel Xeon).", "r²SCAN+rVV10 levels of a slab (152 atoms): 129 s on 16 vCPUs (AMD EPYC)."]}